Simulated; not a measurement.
{"formula": "NaHF2", "space_group": "Pnnm", "property": "lattice thermal conductivity", "of": {"temperature_K": 300}, "method": {"name": "the phonons' Boltzmann equation with three-phonon, four-phonon and isotope scattering, and wave-like tunnelling between branches, on forces from r²SCAN", "program": "The DFT code, and phono3py 4.13, with our own scripts for the force constants, the four-phonon rates and the isotopes' scattering", "known_error": "In our test of r²SCAN near 300 K on 44 crystals that are bonded in three dimensions, it lay typically 13% above single crystals' measured values and 50% above polycrystals', and one in ten was off by a factor of 2. None of those was a metal or a magnet, or held hydrogen. Our first tests had four-phonon rates from the quartic constants alone. With this record's method, on r²SCAN's or r²SCAN+rVV10's forces from the DFT code, 68 crystals' conductivities near 300 K lay a median of 12% above their measured values, and missed them by a factor of 1.3 on average. Most of those have no molecular ion."}, "notes": ["The crystal is taken as perfectly ordered, and any mixing of its elements on one kind of site, as in a solid solution, would usually lower the conductivity, and greatly if their masses differ widely.", "The conductivity is a mean over directions, for the perfect lattice as it is at 0 K, whether or not that survives to this temperature.", "The force constants were fitted to the forces in 140 randomly displaced supercells, with Born charges found by perturbation theory with r²SCAN.", "The strongest bonds set the cubic forces' share, which says little of a loosely held atom.", "The carriers' medians are weighted by the heat that each mode carries, and that of the free path needn't be the product of the other two. These medians follow whichever modes still carry the heat, so more scattering can raise them.", "Branches are counted from the lowest at each wavevector.", "The phonons' mesh has 1,287 wavevectors, and a listed mode's share of the heat is that of all its equivalent wavevectors together. The modes nearest Γ also stand for the longer waves that the mesh misses, so their shares, and those of the lowest frequencies, depend on the mesh. The four-phonon rates are sampled at random, so the lifetime and share of a mode that is scattered mostly that way can be far off.", "Tunnelling between branches is in the conductivity, and is left out of the shares of the heat and of the medians.", "Hydrogen's zero-point motion is large, and its effect on the force constants is left out. In our test, r²SCAN gave LiH 1.5 times its measured conductivity, and NaH 3 times a pressed pellet's.", "Wavevectors q are in the reciprocal axes of the conventional cell.", "The remaining notes are on the crystal's structure and ground state.", "The gap of a halide in r²SCAN is typically 25 to 35% too narrow, by our tests."], "values": {"conductivity_W_per_m_K": 5.0, "conductivity_by_axis_W_per_m_K": {"a": 4.1, "b": 4.6, "c": 6.2}, "isotopically_pure_conductivity_W_per_m_K": 5.0, "conductivity_in_100_nm_grains_W_per_m_K": 4.3, "conductivity_by_axis_within_one_100_nm_grain_W_per_m_K": {"a": 3.5, "b": 4.0, "c": 5.4}, "frequency_below_which_heat_is_carried_in_100_nm_grains_cm-1": {"50%": 88, "90%": 175}, "percent_of_heat_by_the_lowest_three_branches_in_100_nm_grains": 63, "lattice_thermal_diffusivity_mm2_per_s": 1.9, "isochoric_heat_capacity_MJ_per_m3_K": 2.59, "heat_carriers": {"median_free_path_nm": 9.2, "median_speed_km_per_s": 2.3, "median_lifetime_ps": 3.8, "percent_of_heat_capacity_that_carries_half_the_heat": 5.2}, "frequency_below_which_heat_is_carried_cm-1": {"50%": 83, "90%": 167}, "percent_of_heat_by_frequency_cm-1": {"0 to 25": 5, "25 to 50": 19, "50 to 75": 18, "75 to 100": 21, "100 to 125": 15, "125 to 150": 9, "150 to 175": 4, "175 to 200": 3, "200 to 225": 3, "over 225": 3}, "percent_of_heat_by_branch": {"1": 23, "2": 22, "3": 22, "4": 11, "5": 7, "6": 4, "7 to 24": 12}, "modes_that_carry_the_most_heat": [{"branch": 3, "at": "q = (1/11, 0, 0)", "equivalent_wavevectors": 2, "frequency_cm-1": 34, "speed_km_per_s": 5.1, "lifetime_ps": 23, "percent_of_heat": 1.6}, {"branch": 3, "at": "q = (0, 0, 1/13)", "equivalent_wavevectors": 2, "frequency_cm-1": 35, "speed_km_per_s": 4.5, "lifetime_ps": 21, "percent_of_heat": 1.4}, {"branch": 3, "at": "q = (1/11, 1/9, 1/13)", "equivalent_wavevectors": 8, "frequency_cm-1": 58, "speed_km_per_s": 4.7, "lifetime_ps": 6.6, "percent_of_heat": 1.3}, {"branch": 2, "at": "q = (1/11, 0, 1/13)", "equivalent_wavevectors": 4, "frequency_cm-1": 25, "speed_km_per_s": 2.4, "lifetime_ps": 43, "percent_of_heat": 1.3}, {"branch": 1, "at": "q = (1/11, 1/9, 1/13)", "equivalent_wavevectors": 8, "frequency_cm-1": 28, "speed_km_per_s": 2.4, "lifetime_ps": 22, "percent_of_heat": 1.1}, {"branch": 3, "at": "q = (0, 1/9, 1/13)", "equivalent_wavevectors": 4, "frequency_cm-1": 45, "speed_km_per_s": 4.4, "lifetime_ps": 11, "percent_of_heat": 1.1}, {"branch": 3, "at": "q = (1/11, 0, 1/13)", "equivalent_wavevectors": 4, "frequency_cm-1": 48, "speed_km_per_s": 4.8, "lifetime_ps": 9.1, "percent_of_heat": 1.1}, {"branch": 3, "at": "q = (0, 1/9, 0)", "equivalent_wavevectors": 2, "frequency_cm-1": 36, "speed_km_per_s": 5.3, "lifetime_ps": 12, "percent_of_heat": 1.0}], "heat_capacity_weighted_anharmonic_linewidth_percent_of_frequency": 3.0, "that_linewidth_without_four_phonon_scattering_percent": 1.4, "cubic_forces_at_classical_thermal_displacements_percent_of_harmonic": 26, "four_phonon_percent_of_heat_carrying_phonons_scattering": 22, "tunnelling_percent_of_conductivity": 6}, "structure": {"cell": {"a": 4.689, "b": 5.495, "c": 3.378}, "sites": [["Na", "2a", 0, 0, 0], ["H", "2c", 0, 0.5, 0], ["F", "4g", 0.1989, 0.3819, 0]], "relaxed_in": "r²SCAN", "starting_structure": "a calculated one from the Materials Cloud three-dimensional crystals database, as copied in the data set Massive Atomic Diversity"}, "ground_state": {"method": "r²SCAN", "program": "dft", "energy_above_hull_meV_per_atom": 0, "magnetic_order": "none"}, "notes_on_the_results": {"notes": ["The isotopes' scattering is by Tamura's formula, with each atom's density of modes from our own sum over 41,666 wavevectors, in place of phono3py's widths.", "The four-phonon rates are our own sum of the golden rule. Beside the quartic constants, their amplitude has the cubic ones in second order, which cancel much of the quartic term where stiff bonds swing. Here four-phonon scattering still gives much of the mean linewidth. Small errors in the fitted constants can spoil that cancellation, so the linewidth may be too high, and the conductivity too low.", "Resonances, which the three-phonon rates already count, are subtracted from the four-phonon ones, and a rate that then falls below zero is set to zero.", "The conductivity would be 118% higher without four-phonon scattering, and 2% lower in the relaxation-time approximation. The rise without four-phonon scattering is more than those collisions' share suggests, partly since it rests on modes with little other scattering, which are sampled coarsely.", "Our own correction for the longest sound waves, which phono3py's mesh samples poorly, gives 6% of the conductivity.", "The grains' walls are taken to scatter every phonon. The conductivity in grains includes 0.29 W/(m K) of tunnelling, which was calculated again with the walls' scattering added to the modes' widths. The values by axis within one grain include tunnelling.", "Tunnelling isn't calculated again for the mean values without four-phonon scattering and with one isotope of each element, but is held at 0.28 W/(m K).", "By the fitted force constants, the lowest optical mode at Γ is 75 cm⁻¹, moving the atoms mostly along c, with 57% of its kinetic energy on F and 41% on Na; and the lowest mode of the waves that double the cell, at q = (0, 1/2, 0), is 52 cm⁻¹, moving the atoms mostly along c, with 60% of its kinetic energy on F and 38% on Na. A mode can be low because its atoms are heavy, so these shares needn't show which atom is held most loosely.", "A separate calculation of its harmonic spectrum, by frozen waves, found no imaginary mode at its own wavevectors."]}, "run_times": {"this_property": ["Drawing of randomly displaced supercells: 1 s on 4 vCPUs (Intel Xeon).", "r²SCAN single point, 144 runs: from 4 s (24 atoms, 12 k-points) to 13 s (40 atoms, 16 k-points) on 4 vCPUs (AMD EPYC), summing to 20 min.", "r²SCAN DFPT permittivity and Born charges with their ground state (8 atoms, 120 k-points, further k-points of its own for the field's response): 14 s on 4 vCPUs (AMD EPYC).", "phono3py and our own script, phonon Boltzmann transport with three-phonon scattering and randomly sampled four-phonon processes, after a fit of force constants to given forces (8 atoms, 1,287 three-phonon q-points): 26 min on 16 vCPUs (AMD EPYC).", "Together these used 8.2 vCPU-hours."]}}